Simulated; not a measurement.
{"formula": "Zn2TaN3", "space_group": "Cmc2_1", "property": "quasiparticle band gap", "method": {"name": "G₀W₀ from r²SCAN with the DFT code's correction for the incomplete basis and the self-energy's off-diagonal terms, without phonons or spin–orbit coupling, but for the values that name the coupling", "program": "The DFT code, with the basis correction and the off-diagonal terms from", "known_error": "In our tests on 8 compounds of Zn, G₀W₀ from r²SCAN with the basis correction and the self-energy's diagonal alone missed 4 measured band gaps by 0.3 eV on average (by 11% in the median) and by 0.6 at worst, and was too wide in 3 and too narrow in 1. It lay from 0.13 eV below to 1.20 eV above the 4 measured optical gaps, which excitons can lower, and differed from them by 18% in the median. Spin–orbit coupling was included in those tests. This record also has the off-diagonal terms, which usually narrow the gaps of Zn's oxides. With them and with spin–orbit coupling, in 3 compounds of Zn, G₀W₀ from r²SCAN missed 3 measured band gaps by 0.2 eV on average (by 9% in the median) and by 0.3 at worst, and was too wide in 2 and too narrow in 1."}, "notes": ["For the gap with spin–orbit coupling, each band edge is moved as the coupling moves it in r²SCAN.", "Excitons absorb light below this gap: by some tens of meV in a covalent semiconductor, by up to several tenths of an eV in an oxide, and by 1 to 4 eV where molecular ions or separate groups, such as NO₂⁻ or VO₄³⁻, hold them.", "Coordinates of k are in the reciprocal axes of the conventional cell."], "values": {"band_gap_eV": 3.7, "gap_type": "indirect", "valence_top_at": "near k = (0, 0.67, 0)", "conduction_bottom_at": "zone-boundary point k = (1, 0, 0)", "least_direct_gap_eV": 3.77, "least_direct_gap_at": "zone-boundary point k = (1, 0, 0)", "numerical_error_eV": 0.25, "quasiparticle_weight_at_valence_top": 0.77, "quasiparticle_weight_at_conduction_bottom": 0.8, "gap_between_the_same_states_in_r²SCAN_eV": 2.67, "gap_between_the_same_states_with_bare_exchange_eV": null, "band_gap_with_spin_orbit_eV": 3.66, "least_direct_gap_with_spin_orbit_eV": 3.74}, "measured": ["Measured on Zn2TaN3 (alloy, P63mc): band gap 2.4 eV (film, UV-Vis absorption)."], "structure": {"cell": {"a": 9.798, "b": 5.733, "c": 5.376}, "sites": [["Zn", "8b", 0.1721, 0.1616, 0], ["Ta", "4a", 0, 0.3298, 0.4902], ["N", "4a", 0, 0.3462, 0.8588], ["N", "8b", 0.1596, 0.1699, 0.3776]], "relaxed_in": "r²SCAN", "starting_structure": "a calculated one from the Materials Project"}, "ground_state": {"method": "r²SCAN", "program": "dft", "energy_above_hull_meV_per_atom": 0, "band_gap_eV": 2.67, "band_gap_with_spin_orbit_eV": 2.63, "magnetic_order": "none"}, "notes_on_the_results": {"notes": ["On 60 k-points, with the screening and the empty bands cut off at 100 eV, G₀W₀'s gap is an unconverged 3.62 eV between the two states that form the edges with the basis correction, but before the bands mix. Extrapolating the mesh, from 32 and 60 points, changes that by 0.00 eV. The DFT code's own correction for the incomplete basis, taken from two further runs on that finer mesh, one without it and one with it and with the program's own choice of bands and screening cutoff, changes it by +0.15 eV. The self-energy's off-diagonal terms, which let the bands mix, are from one more run on that mesh, and change the gap by −0.07 eV. An edge lies between the mesh's points, where the correction is interpolated. The numerical error is about ±0.25 eV, mostly from the basis. The basis's share of that error isn't measured for this crystal, but is taken as 40% of the correction, and at least 0.25 eV. That of the mixing isn't estimated, and is left out.", "An edge lies at a k-point that only the coarser mesh has, so the gap with bare exchange isn't given.", "Where r²SCAN mixes Zn's filled 3d levels into the valence top, the off-diagonal terms can undo part of that and raise the top, though no second code has checked by how much.", "The weights Z, the gaps between the same states and any remark on the bands' order are for the states before they mix.", "The compact d levels of Zn converge very slowly with the basis in GW, so where they form a band edge, the gap rests on the DFT code's correction for that basis, and may be off by a few tenths of an eV. Its accuracy isn't established for Zn, where the error may be larger.", "The quasiparticle equation is linearised, but for the off-diagonal terms' effect, which is the difference between its roots with and without them. The weights Z are from the runs without the basis correction.", "The DFT code gives the quasiparticle levels and their correction for the basis, and our own scripts extrapolate them in k-points and interpolate them onto a denser mesh of k-points."]}, "run_times": {"this_property": ["G₀W₀@r²SCAN quasiparticle energies with their ground state (12 atoms, 32 k-points, 395 bands, 100 eV screening cutoff): 52 s on 4 vCPUs (AMD EPYC).", "G₀W₀@r²SCAN quasiparticle energies with their ground state (12 atoms, 60 k-points, 395 bands, 100 eV screening cutoff): 43 s on 16 vCPUs (AMD EPYC).", "r²SCAN single point with band energies, 2 runs (12 atoms, 72 k-points): 8 s (bands at 1 k-point) and 10 s (bands at 18 k-points) on 4 vCPUs (AMD EPYC).", "G₀W₀@r²SCAN quasiparticle energies without the basis correction, with their ground state (12 atoms, 60 k-points, 395 bands, 100 eV screening cutoff): 4.7 min on 4 vCPUs (Intel Xeon).", "G₀W₀@r²SCAN quasiparticle energies with the basis correction, with their ground state (12 atoms, 60 k-points, 281 bands, 100 eV screening cutoff): 5.1 min on 4 vCPUs (Intel Xeon).", "G₀W₀@r²SCAN quasiparticle energies with the basis correction and off-diagonal terms, with their ground state (12 atoms, 60 k-points, 281 bands, 100 eV screening cutoff): 4.7 min on 4 vCPUs (Intel Xeon).", "r²SCAN+SOC single point with band energies (12 atoms, 72 k-points, with a search for the band edges over many further k-points): 19 s on 16 vCPUs (AMD EPYC).", "Together these used 79 vCPU-minutes."]}}